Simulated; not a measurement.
{"step": "BO* → B* + O*", "face": "Mo(321)", "about": "Part of a network of reactions for the thermal atomic layer deposition of Mo on itself. The slab was cut from the crystal at rev-vdW-DF2's lattice (a = 3.149 Å), and is 8.2 Å thick, with its lowest 45% of atoms held. It has narrow (110) terraces, between close-packed steps. In rev-vdW-DF2's tests of this slab with Cl, CO and an adatom, a finer k-mesh than the energies' moved an energy of adsorption by up to 0.02 eV (0.9%), a wider cell (where the site was the same) by 0.010 eV (0.5%), and more held layers by 0.007 eV (0.4%), where the percentages are of those energies' mean size.", "method": "Plane-wave PAW DFT in our DFT code. rev-vdW-DF2 made the structures and vibrations, from starts that learned potentials proposed, and r²SCAN+rVV10, optB88-vdW and RPBE are single points on those structures. optB88-vdW is close kin to rev-vdW-DF2, so their agreement shows little, and RPBE has no dispersion, so it binds large fragments too weakly. A star marks what is adsorbed. Each fragment is alone in its cell on a clean face, where a film that grows is crowded and rough. Energies are electronic, with no zero-point energy unless they say so. The slab is Mo66, with its lowest 30 atoms held, in a cell of 1.11 nm² by 22.5 Å, with a dipole correction. Its k-mesh is 2×2 shifted for structures and 3×3 for energies, which are extrapolated from a Gaussian smearing of 0.2 eV. Each energy had a search for lower electronic states. rev-vdW-DF2's also tested for a magnet, and the other methods have spin only where it found one. Wavenumbers are with the slab held still, so by the reduced mass the stretch of a bond to one of its atoms is too low, by up to about half where that atom is much the lighter. Reactants and products are each at their lowest found, and apart, from runs that aren't among those timed here. Atoms count as bonded within 1.22 times the sum of their covalent radii plus 0.1 Å, and hollows of different stacking aren't told apart.", "search": "The learned potential PET-MAD began 18 scans and 40 guesses with the bonds half made, and refined the lowest, which it also tried at 24 other places. Another learned potential climbed from 32 copies of the lowest tops. DFT tried 1 of the lowest paths, and a lower one may exist. Moves between sites and conformers are taken to be faster than the step. One calculator jumped between all these structures, which is the likely cause of any warning on its trajectory's energy.", "known_errors": ["Against 15 barriers of small molecules on Ru, Rh, Ir and NiAl, derived from measurements (three are those of functionals that match molecular beams, one of them RPBE), the mean absolute error was 0.41 eV (46% of the mean size) in rev-vdW-DF2, 0.50 (55%) in r²SCAN+rVV10, 0.35 (39%) in optB88-vdW and 0.16 (18%) in RPBE. On average rev-vdW-DF2 put the 7 from the gas 0.56 eV (77%) too low, the 5 splittings on the surface 0.29 eV (31%) too low and the 3 recombinations 0.28 eV (22%) too high. In rev-vdW-DF2, 29 differences between them of over 0.2 eV (0.87 on average) were 58% off, and 86% had the right sign. So rev-vdW-DF2 missed our pass mark (0.2 eV and 25%, with differences under 50% off and 85% right in sign). RPBE met it. Trends between faces are barely tested. No measured case had a halogen, a precursor or a large ligand, or was on Mo or a silicide.", "No measured case had B, Si, P, a bare cluster or a C–C scission, and the error in an energy of formation grows with each atom.", "A random 162 steps were searched again on PET-MAD alone, about three times as hard and from another seed. In rev-vdW-DF2 its top was over 0.1 eV lower (about 14% of a typical barrier) in 24, and that much higher in 11. Only 10 of the lower ones were converged saddles that lead to the products, and those were at most 0.5 eV lower.", "As a test of the program alone, VASP made r²SCAN+rVV10 single points on the same structures for 1099 steps of smaller fragments without spin. Its barriers differed from our DFT code's by a mean 0.004 eV (0.6% of their mean size), and by at most 0.03."], "outcome": "The top is a saddle that was converged on DFT's forces, with a negative curvature along its mode. DFT relaxations from its two sides gave the structures before and after it. Those could stop at 0.05 eV/Å, so either may be a shelf and no true minimum.", "top_above_the_reactants_eV": {"rev-vdW-DF2": 0.87, "r²SCAN+rVV10": 0.89, "optB88-vdW": 0.9, "RPBE": 0.82, "range": "0.08 eV, 9% of their mean size (0.03 eV without RPBE)"}, "reaction_energy_eV": {"rev-vdW-DF2": 0.05, "r²SCAN+rVV10": -0.04, "optB88-vdW": 0.08, "RPBE": 0.09, "range": "0.13 eV, of values near zero (0.12 eV without RPBE)", "signs": "differ"}, "rates": {"about": "By transition-state theory, at kT/h over the highest in free energy of the top and the two sides, with no tunnelling, diffusion or count of equivalent paths. Where two fragments meet, a constant is per site, and is to be multiplied by both coverages. The adsorbate's atoms vibrate harmonically on a rigid slab, with imaginary modes and those under 50 cm⁻¹ raised to that, which understates the entropy of what is loosely bound.", "°C": [200, 300, 400], "forward": {"rev-vdW-DF2_zero_point_change_to_the_top_eV": -0.03, "rev-vdW-DF2_prefactor_over_the_top_at_300_°C_per_s": "3.9e+12", "log10_rate_constant_per_s": {"rev-vdW-DF2": [3.7, 5.2, 6.4], "r²SCAN+rVV10": [3.4, 5.0, 6.2], "optB88-vdW": [3.3, 5.0, 6.1], "RPBE": [4.1, 5.6, 6.7], "range": [0.8, 0.6, 0.6], "range_without_RPBE": [0.4, 0.2, 0.3]}}, "backward": {"rev-vdW-DF2_zero_point_change_to_the_top_eV": -0.02, "rev-vdW-DF2_prefactor_over_the_top_at_300_°C_per_s": "7.5e+12", "log10_rate_constant_per_s": {"rev-vdW-DF2": [4.3, 5.9, 6.9], "r²SCAN+rVV10": [3.1, 4.9, 6.1], "optB88-vdW": [4.4, 5.9, 7.0], "RPBE": [5.3, 6.7, 7.6], "range": [2.2, 1.8, 1.5], "range_without_RPBE": [1.3, 1.0, 0.9]}}}, "in_rev-vdW-DF2": {"apart": {"BO*": "B to 4 Mo; O to 2 Mo", "B*": "B to 4 Mo", "O*": "O to 3 Mo"}, "along_the_path": {"before": {"eV_against_the_top_on_the_structures_mesh": -0.87, "parting_B1–O2_Å": 1.38, "bonded": "B to 4 Mo; O to 2 Mo"}, "top": {"eV_against_the_top_on_the_structures_mesh": 0.0, "parting_B1–O2_Å": 2.1, "bonded": "B to 4 Mo; O to 2 Mo"}, "after": {"eV_against_the_top_on_the_structures_mesh": -0.39, "parting_B1–O2_Å": 2.95, "bonded": "B to 4 Mo; O to 2 Mo"}}, "at_the_top": {"bonds_to_the_slab_Å": {"B1–Mo(s)": [2.13, 2.25, 2.38, 2.48], "O2–Mo(s)": [1.98, 2.0]}, "bader_charge_e": -1.46, "bader_charges_e": {"B1": -0.45, "O2": -1.02}, "work_function_eV": {"clean": 4.45, "with_it": 4.71}, "d_band_centre_of_the_bonded_atoms_when_clean_eV": -0.19, "largest_move_of_a_slab_atom_Å": 0.2, "wavenumbers_cm-1": "330i 283 308 322 500 561", "structure_Å": "B1 0.00 0.00 0.15; O2 -1.49 -0.84 1.38; Mo(s) -1.11 0.38 -1.63; Mo(s) 0.98 -1.54 -1.38; Mo(s) 1.90 0.89 -0.67; Mo(s) -0.98 -2.27 0.08; Mo(s) -2.95 -0.36 0.12"}}, "run_times": ["a search for a fragment's poses with the learned potential PET-MAD (68 atoms): 123 s on 16 vCPUs (AMD EPYC).", "a search for a step's saddles with the learned potential PET-MAD (68 atoms): 548 s on 16 vCPUs (AMD EPYC).", "rev-vdW-DF2 search for a saddle and its ends in our DFT code, with the learned potential PET-MAD choosing the steps (68 atoms): 293 s on 16 vCPUs (AMD EPYC).", "rev-vdW-DF2 relaxation of a slab in our DFT code (66 atoms): 29 s on 16 vCPUs (AMD EPYC).", "rev-vdW-DF2 single point on a slab in our DFT code, with a search for lower electronic states, 3 runs (66 to 68 atoms): 15 to 380 s each on 16 vCPUs (AMD EPYC, Intel Xeon).", "r²SCAN+rVV10 single point on a slab in our DFT code, with a search for lower electronic states, 2 runs (66 to 68 atoms): 109 to 193 s each on 16 vCPUs (AMD EPYC).", "optB88-vdW single point on a slab in our DFT code, with a search for lower electronic states, 2 runs (66 to 68 atoms): 31 to 40 s each on 16 vCPUs (AMD EPYC).", "RPBE single point on a slab in our DFT code, with a search for lower electronic states, 2 runs (66 to 68 atoms): 29 to 35 s each on 16 vCPUs (AMD EPYC).", "searches for saddles and their ends with a learned potential, and not DFT (68 atoms): 28 s on one shared H100.", "rev-vdW-DF2 force constants of an adsorbate by finite differences in our DFT code (68 atoms): 176 s on 16 vCPUs (AMD EPYC)."]}